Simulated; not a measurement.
{"layers_of": "NO", "formula": "NO", "series": "Only the coverage changes.", "face": "Rh(100)", "about": "Part of a network of reactions for the thermal atomic layer deposition of Rh on itself. The slab was cut from the crystal at rev-vdW-DF2's lattice (a = 3.811 Å), and is 7.6 Å thick, with its lowest 60% of atoms held. In rev-vdW-DF2 its surface energy is 14% above that of the lowest face that was tried, (111). In rev-vdW-DF2's tests of this slab with Cl, CO and an adatom, a finer k-mesh than the energies' moved an energy of adsorption by up to 0.01 eV (0.6%), a wider cell (where the site was the same) by 0.007 eV (0.4%), and more held layers by 0.02 eV (1.1%), where the percentages are of those energies' mean size.", "method": "Plane-wave PAW DFT in our DFT code. rev-vdW-DF2 made the structures and vibrations, from starts that learned potentials proposed, and r²SCAN+rVV10, optB88-vdW and RPBE are single points on those structures. optB88-vdW is close kin to rev-vdW-DF2, so their agreement shows little. RPBE has no dispersion, so it binds large fragments too weakly, to the slab and to each other. A star marks what is adsorbed. Energies are electronic, with no zero-point energy unless they say so. PET-MAD ran with D3 dispersion. The slab is Rh80, with its lowest 48 atoms held, in a cell of 1.16 nm² by 25 Å, with a dipole correction. Its k-mesh is 2×2 shifted for structures and 3×3 for energies, which are extrapolated from a Gaussian smearing of 0.2 eV. Each energy had a search for lower electronic states. rev-vdW-DF2's also tested for a magnet, and the other methods have spin only where it found one. Each layer is the lowest that was found with every copy whole and touching the slab, and with no atom of the slab over about 1.8 Å from its site. It has to repeat with the cell, so an order that doesn't fit is missed. Copies may not come within bonding distance, of about 1.25 single bonds, except by metal, Si or B atoms, or as bare P. Nothing here tests a layer against breaking up, or against a compound of the film.", "known_errors": ["Against 9 binding energies of H, O and small molecules on Ru, Rh and Ir, derived from measurements, the mean absolute error was 0.33 eV (29% of the mean size) in rev-vdW-DF2, 0.49 (43%) in r²SCAN+rVV10, 0.33 (29%) in optB88-vdW and 0.29 (25%) in RPBE. In rev-vdW-DF2, all of them were too strong. RPBE's error is mostly that of NH₃ and two alkanes, which it binds too weakly or not at all. In rev-vdW-DF2, 7 differences between them of over 0.2 eV (0.61 on average) were 25% off, and 100% had the right sign. So rev-vdW-DF2 missed our pass mark (0.2 eV and 25%, with differences under 50% off and 85% right in sign). Trends between faces are barely tested. No measured case had a halogen, a precursor or a large ligand, or was on Mo or a compound.", "Against the 7 densest layers seen in vacuum on Ru and Rh, the mean absolute error was 0.10 of a layer (17% of the mean size) in rev-vdW-DF2, 0.14 (23%) in r²SCAN+rVV10, 0.10 (17%) in optB88-vdW and 0.08 (14%) in RPBE. Ours end where one more molecule binds by under 30 kT, partly at assumed temperatures, and Cl's and Br's were 56% and 31% too dense in rev-vdW-DF2, though slow sticking may limit the measured ones. Against 2 measured falls of binding with coverage on Ru, the mean absolute error was 0.18 eV (41% of the mean size) in rev-vdW-DF2, 0.15 (34%) in r²SCAN+rVV10, 0.18 (40%) in optB88-vdW and 0.07 (16%) in RPBE. So rev-vdW-DF2 met our pass mark (20% in the layers, and 0.2 eV and 50% in the falls). No measured case was of a large ligand, or on Mo or a compound.", "For 42 random fragments and faces, a search twice as long from another seed differed by 0.010 eV a copy on average over 216 counts (4% of their mean change with coverage), and 0.24 at worst, where no atom of the slab had moved by over 0.8 Å. Where one had, it was 0.037 eV a copy on average over 69 counts (11% of their mean change with coverage), and 0.23 at worst.", "In 54 random cases with no spin in the narrower cells, VASP's r²SCAN+rVV10 gave the changes in a copy's mean energy with coverage within 0.011 eV of this program's on average (2.4% of their mean size), and 0.05 eV at worst."], "search": "At each count the learned potential PET-MAD began 48 to 96 relaxations, of ordered and random arrangements and of changes to the lowest. Another learned potential also ranked the lowest, with short anneals. DFT relaxed up to 4 of each count, and a lower one may exist.", "reaction": "NO(g) → NO*", "how_to_read": "A further copy's energy is the mean for those added since the row before. Structures have z from the clean slab's highest atom. Only the last listed copy vibrates, with everything else still, and it needn't be a typical one.", "clean_face_in_rev-vdW-DF2": {"sides_Å": [[10.78, 0.0], [0.0, 10.78]], "repeats_of_its_smallest_cell": 16, "work_function_eV": 5.37, "highest_atoms_Å": "Rh 1.35 1.35 -1.82; Rh 1.35 4.04 -1.82; Rh 1.35 6.74 -1.82; Rh 1.35 9.43 -1.82; Rh 4.04 1.35 -1.82; Rh 4.04 4.04 -1.82; Rh 4.04 6.74 -1.82; Rh 4.04 9.43 -1.82; Rh 6.74 1.35 -1.82; Rh 6.74 4.04 -1.82; Rh 6.74 6.74 -1.82; Rh 6.74 9.43 -1.82; Rh 9.43 1.35 -1.82; Rh 9.43 4.04 -1.82; Rh 9.43 6.74 -1.82; Rh 9.43 9.43 -1.82; Rh 0.00 0.00 0.00; Rh 0.00 2.70 0.00; Rh 0.00 5.39 0.00; Rh 0.00 8.09 0.00; Rh 2.70 0.00 0.00; Rh 2.70 2.70 0.00; Rh 2.70 5.39 0.00; Rh 2.70 8.09 0.00; Rh 5.39 0.00 0.00; Rh 5.39 2.70 0.00; Rh 5.39 5.39 0.00; Rh 5.39 8.09 0.00; Rh 8.09 0.00 0.00; Rh 8.09 2.69 0.00; Rh 8.08 5.39 0.00; Rh 8.09 8.09 0.00"}, "layers": [{"copies": 1, "per_nm²": 0.9, "each_further_copy_eV": {"rev-vdW-DF2": -2.74, "r²SCAN+rVV10": -2.83, "optB88-vdW": -2.69, "RPBE": -2.16, "range": "0.67 eV, 26% of their mean size (0.14 eV without RPBE)", "signs": "agree"}, "in_rev-vdW-DF2": {"copies_by_their_bonds": {"N to 2 Rh": 1}, "bonds_to_the_slab_Å": {"N–Rh": "1.94"}, "mean_bader_charge_e": -0.37, "work_function_eV": 5.49, "largest_move_of_a_slab_atom_Å": 0.13, "the_last_copy's_wavenumbers_cm-1": "60 180 298 367 465 1586", "structure_Å": "N 9.43 5.38 1.50; O 9.43 5.38 2.69"}}, {"copies": 4, "per_nm²": 3.4, "each_further_copy_eV": {"rev-vdW-DF2": -2.76, "r²SCAN+rVV10": -2.85, "optB88-vdW": -2.7, "RPBE": -2.15, "range": "0.70 eV, 27% of their mean size (0.15 eV without RPBE)", "signs": "agree"}, "mean_of_all_copies_eV": {"rev-vdW-DF2": -2.76, "r²SCAN+rVV10": -2.85, "optB88-vdW": -2.7, "RPBE": -2.15}, "in_rev-vdW-DF2": {"copies_by_their_bonds": {"N to 2 Rh": 4}, "bonds_to_the_slab_Å": {"N–Rh": "1.94"}, "to_the_nearest_other_copy_Å": "5.39", "mean_bader_charge_e": -0.36, "work_function_eV": 5.78, "largest_move_of_a_slab_atom_Å": 0.11, "the_last_copy's_wavenumbers_cm-1": "59 180 303 368 464 1593", "structure_Å": "N 1.35 8.08 1.48; O 1.35 8.08 2.67; N 1.35 2.69 1.48; O 1.35 2.69 2.67; N 6.74 5.39 1.48; O 6.74 5.38 2.67; N 6.74 0.00 1.48; O 6.74 0.00 2.67"}}, {"copies": 6, "per_nm²": 5.2, "each_further_copy_eV": {"rev-vdW-DF2": -2.62, "r²SCAN+rVV10": -2.66, "optB88-vdW": -2.57, "RPBE": -1.99, "range": "0.67 eV, 27% of their mean size (0.09 eV without RPBE)", "signs": "agree"}, "mean_of_all_copies_eV": {"rev-vdW-DF2": -2.71, "r²SCAN+rVV10": -2.78, "optB88-vdW": -2.66, "RPBE": -2.1}, "in_rev-vdW-DF2": {"copies_by_their_bonds": {"N to 2 Rh": 6}, "bonds_to_the_slab_Å": {"N–Rh": "1.92 to 1.98"}, "to_the_nearest_other_copy_Å": "2.96 to 4.23", "mean_bader_charge_e": -0.34, "work_function_eV": 5.84, "largest_move_of_a_slab_atom_Å": 0.29, "the_last_copy's_wavenumbers_cm-1": "58 177 296 370 463 1596", "structure_Å": "N 1.37 8.06 1.49; O 1.34 8.07 2.68; N 2.68 4.18 1.59; O 2.66 4.29 2.77; N 9.56 0.03 1.58; O 9.67 0.01 2.76; N 2.69 1.21 1.59; O 2.67 1.11 2.78; N 6.60 0.00 1.59; O 6.50 -0.01 2.77; N 8.10 6.71 1.49; O 8.11 6.73 2.68"}}, {"copies": 8, "per_nm²": 6.9, "each_further_copy_eV": {"rev-vdW-DF2": -2.66, "r²SCAN+rVV10": -2.71, "optB88-vdW": -2.61, "RPBE": -2.02, "range": "0.69 eV, 28% of their mean size (0.10 eV without RPBE)", "signs": "agree"}, "mean_of_all_copies_eV": {"rev-vdW-DF2": -2.7, "r²SCAN+rVV10": -2.77, "optB88-vdW": -2.65, "RPBE": -2.08}, "in_rev-vdW-DF2": {"copies_by_their_bonds": {"N to 2 Rh": 8}, "bonds_to_the_slab_Å": {"N–Rh": "1.92 to 1.98"}, "to_the_nearest_other_copy_Å": "2.96 to 2.97", "mean_bader_charge_e": -0.33, "work_function_eV": 5.92, "largest_move_of_a_slab_atom_Å": 0.3, "the_last_copy's_wavenumbers_cm-1": "51 186 323 369 529 1617", "structure_Å": "N 1.22 8.05 1.58; O 1.11 8.06 2.76; N 2.71 4.18 1.59; O 2.72 4.30 2.77; N 9.56 0.03 1.58; O 9.67 0.02 2.76; N 2.70 1.20 1.60; O 2.70 1.10 2.78; N 4.17 8.06 1.58; O 4.28 8.06 2.76; N 6.61 0.03 1.58; O 6.50 0.02 2.76; N 8.08 3.91 1.59; O 8.07 3.79 2.77; N 8.08 6.88 1.60; O 8.08 6.99 2.78"}}, {"copies": 10, "per_nm²": 8.6, "each_further_copy_eV": {"rev-vdW-DF2": -2.55, "r²SCAN+rVV10": -2.62, "optB88-vdW": -2.49, "RPBE": -1.72, "range": "0.90 eV, 38% of their mean size (0.13 eV without RPBE)", "signs": "agree"}, "mean_of_all_copies_eV": {"rev-vdW-DF2": -2.67, "r²SCAN+rVV10": -2.74, "optB88-vdW": -2.61, "RPBE": -2.01}, "in_rev-vdW-DF2": {"copies_by_their_bonds": {"N to 2 Rh": 10}, "bonds_to_the_slab_Å": {"N–Rh": "1.92 to 1.98"}, "to_the_nearest_other_copy_Å": "2.91 to 2.96", "mean_bader_charge_e": -0.33, "work_function_eV": 6.05, "largest_move_of_a_slab_atom_Å": 0.27, "the_last_copy's_wavenumbers_cm-1": "112 186 362 376 525 1605", "structure_Å": "N 9.57 10.56 1.54; O 9.67 10.45 2.72; N 4.17 8.09 1.55; O 4.29 8.09 2.73; N 2.70 1.22 1.59; O 2.71 1.12 2.77; N 9.57 2.69 1.57; O 9.66 2.69 2.75; N 6.60 5.61 1.54; O 6.50 5.72 2.72; N 9.57 5.61 1.54; O 9.67 5.72 2.72; N 1.22 8.09 1.55; O 1.10 8.09 2.73; N 2.69 4.17 1.59; O 2.68 4.27 2.77; N 6.60 10.56 1.54; O 6.50 10.45 2.72; N 6.60 2.70 1.57; O 6.51 2.70 2.75"}}, {"copies": 12, "per_nm²": 10.3, "each_further_copy_eV": {"rev-vdW-DF2": -2.24, "r²SCAN+rVV10": -2.31, "optB88-vdW": -2.19, "RPBE": -1.35, "range": "0.96 eV, 47% of their mean size (0.12 eV without RPBE)", "signs": "agree"}, "mean_of_all_copies_eV": {"rev-vdW-DF2": -2.6, "r²SCAN+rVV10": -2.67, "optB88-vdW": -2.54, "RPBE": -1.9}, "in_rev-vdW-DF2": {"copies_by_their_bonds": {"N to 2 Rh": 12}, "bonds_to_the_slab_Å": {"N–Rh": "1.91 to 1.99"}, "to_the_nearest_other_copy_Å": "2.88 to 2.89", "mean_bader_charge_e": -0.32, "work_function_eV": 6.08, "largest_move_of_a_slab_atom_Å": 0.25, "the_last_copy's_wavenumbers_cm-1": "86 215 359 391 591 1627", "structure_Å": "N 2.43 9.44 1.62; O 2.27 9.45 2.79; N 0.25 4.05 1.62; O 0.40 4.06 2.80; N 5.19 3.88 1.52; O 5.11 3.78 2.70; N 5.37 9.60 1.54; O 5.35 9.71 2.72; N 2.89 1.51 1.53; O 2.97 1.61 2.70; N 10.76 1.18 1.54; O 10.74 1.08 2.72; N 8.10 4.21 1.54; O 8.11 4.32 2.72; N 8.28 9.27 1.52; O 8.36 9.17 2.70; N 7.82 1.34 1.62; O 7.66 1.33 2.79; N 2.71 6.57 1.54; O 2.72 6.46 2.72; N -0.20 6.90 1.52; O -0.28 7.00 2.70; N 5.65 6.73 1.62; O 5.80 6.72 2.80"}}, {"copies": 14, "per_nm²": 12.0, "each_further_copy_eV": {"rev-vdW-DF2": -1.91, "r²SCAN+rVV10": -2.0, "optB88-vdW": -1.84, "RPBE": -0.81, "range": "1.19 eV, 73% of their mean size (0.16 eV without RPBE)", "signs": "agree"}, "mean_of_all_copies_eV": {"rev-vdW-DF2": -2.5, "r²SCAN+rVV10": -2.57, "optB88-vdW": -2.44, "RPBE": -1.74}, "in_rev-vdW-DF2": {"copies_by_their_bonds": {"N to 2 Rh": 12, "N to 4 Rh": 2}, "bonds_to_the_slab_Å": {"N–Rh": "1.92 to 2.25"}, "to_the_nearest_other_copy_Å": "2.68 to 2.89", "mean_bader_charge_e": -0.33, "work_function_eV": 6.17, "largest_move_of_a_slab_atom_Å": 0.23, "the_last_copy_is_bonded": "N to 2 Rh", "the_last_copy's_wavenumbers_cm-1": "176 216 371 420 580 1612", "structure_Å": "N 6.69 4.05 1.28; O 6.69 4.05 2.49; N 1.35 2.70 1.61; O 1.34 2.69 2.80; N 4.16 2.49 1.55; O 4.24 2.39 2.73; N 4.16 5.60 1.55; O 4.24 5.70 2.73; N 1.47 10.81 1.54; O 1.55 10.79 2.72; N 1.46 8.06 1.54; O 1.54 8.08 2.72; N 1.35 5.38 1.61; O 1.35 5.39 2.79; N 4.09 9.43 1.28; O 4.09 9.43 2.49; N 6.62 7.87 1.55; O 6.54 7.77 2.73; N 9.43 8.09 1.61; O 9.44 8.09 2.79; N 9.43 10.77 1.61; O 9.44 10.78 2.80; N 9.31 2.67 1.54; O 9.23 2.69 2.72; N 6.62 0.21 1.55; O 6.54 0.30 2.73; N 9.32 5.42 1.54; O 9.24 5.39 2.72"}}, {"copies": 16, "per_nm²": 13.8, "each_further_copy_eV": {"rev-vdW-DF2": -1.56, "r²SCAN+rVV10": -1.64, "optB88-vdW": -1.48, "RPBE": -0.47, "range": "1.17 eV, 91% of their mean size (0.16 eV without RPBE)", "signs": "agree"}, "mean_of_all_copies_eV": {"rev-vdW-DF2": -2.38, "r²SCAN+rVV10": -2.45, "optB88-vdW": -2.32, "RPBE": -1.58}, "in_rev-vdW-DF2": {"copies_by_their_bonds": {"N to 2 Rh": 16}, "bonds_to_the_slab_Å": {"N–Rh": "1.94"}, "to_the_nearest_other_copy_Å": "2.69", "mean_bader_charge_e": -0.31, "work_function_eV": 6.03, "largest_move_of_a_slab_atom_Å": 0.18, "the_last_copy's_wavenumbers_cm-1": "168 267 389 423 632 1624", "structure_Å": "N 8.09 1.35 1.58; O 8.09 1.35 2.77; N 10.78 1.35 1.58; O 10.78 1.35 2.77; N 10.78 6.74 1.58; O 10.78 6.74 2.77; N 5.39 6.74 1.58; O 5.39 6.74 2.77; N 5.39 1.35 1.58; O 5.39 1.35 2.77; N 2.70 9.43 1.58; O 2.70 9.43 2.77; N 8.09 4.04 1.58; O 8.09 4.04 2.77; N 2.70 1.35 1.58; O 2.70 1.35 2.77; N 2.70 6.74 1.58; O 2.70 6.74 2.77; N 0.00 4.04 1.58; O 0.00 4.04 2.77; N 5.39 4.04 1.58; O 5.39 4.04 2.77; N 2.70 4.04 1.58; O 2.70 4.04 2.77; N 8.09 6.74 1.58; O 8.09 6.74 2.77; N 5.39 9.43 1.58; O 5.39 9.43 2.77; N 10.78 9.43 1.58; O 10.78 9.43 2.77; N 8.09 9.43 1.58; O 8.09 9.43 2.77"}}, {"copies": 17, "per_nm²": 14.6, "each_further_copy_eV": {"rev-vdW-DF2": 2.57, "r²SCAN+rVV10": 2.63, "optB88-vdW": 2.7, "RPBE": 3.96, "range": "1.39 eV, 47% of their mean size (0.13 eV without RPBE)", "signs": "agree"}, "mean_of_all_copies_eV": {"rev-vdW-DF2": -2.09, "r²SCAN+rVV10": -2.16, "optB88-vdW": -2.03, "RPBE": -1.26}, "in_rev-vdW-DF2": {"copies_by_their_bonds": {"N to 2 Rh": 17}, "bonds_to_the_slab_Å": {"N–Rh": "1.91 to 2.05"}, "to_the_nearest_other_copy_Å": "2.30 to 2.70", "mean_bader_charge_e": -0.31, "work_function_eV": 5.98, "largest_move_of_a_slab_atom_Å": 0.34, "the_last_copy's_wavenumbers_cm-1": "284 321 350 399 700 1627", "structure_Å": "N 8.06 1.30 1.56; O 8.06 1.29 2.74; N 0.00 1.35 1.58; O -0.01 1.36 2.76; N 0.09 6.73 1.56; O 0.14 6.72 2.74; N 5.04 6.94 1.65; O 4.96 6.99 2.82; N 5.43 1.31 1.56; O 5.43 1.29 2.74; N 2.70 9.43 1.58; O 2.71 9.42 2.76; N 8.44 3.84 1.64; O 8.52 3.79 2.82; N 2.71 1.35 1.58; O 2.72 1.36 2.76; N 2.60 6.73 1.56; O 2.56 6.72 2.74; N 0.09 4.05 1.56; O 0.14 4.06 2.74; N 5.03 3.84 1.64; O 4.96 3.79 2.82; N 2.60 4.05 1.56; O 2.56 4.06 2.74; N 8.44 6.94 1.64; O 8.52 6.99 2.82; N 5.42 9.48 1.56; O 5.42 9.49 2.74; N 10.77 9.43 1.58; O 10.76 9.42 2.76; N 8.05 9.47 1.56; O 8.04 9.49 2.74; N 6.74 5.39 1.72; O 6.74 5.39 2.90"}}, {"copies": 18, "per_nm²": 15.5, "each_further_copy_eV": {"rev-vdW-DF2": 2.13, "r²SCAN+rVV10": 2.23, "optB88-vdW": 2.11, "RPBE": 3.43, "range": "1.32 eV, 53% of their mean size (0.12 eV without RPBE)", "signs": "agree"}, "mean_of_all_copies_eV": {"rev-vdW-DF2": -1.86, "r²SCAN+rVV10": -1.91, "optB88-vdW": -1.8, "RPBE": -1.0}, "in_rev-vdW-DF2": {"copies_by_their_bonds": {"N to 2 Rh": 13, "N to 3 Rh": 3, "N to 4 Rh": 1, "N to 1 Rh": 1}, "bonds_to_the_slab_Å": {"N–Rh": "1.88 to 2.35"}, "to_the_nearest_other_copy_Å": "1.86 to 2.66", "mean_bader_charge_e": -0.31, "work_function_eV": 6.07, "largest_move_of_a_slab_atom_Å": 0.42, "the_last_copy_is_bonded": "N to 2 Rh", "the_last_copy's_wavenumbers_cm-1": "239 279 350 419 636 1596", "structure_Å": "N 9.55 9.44 1.31; O 9.46 9.37 2.51; N 11.28 0.58 1.98; O 11.18 0.24 3.09; N 5.37 4.00 1.58; O 5.38 3.99 2.77; N 8.26 6.74 1.53; O 8.30 6.81 2.71; N 2.86 6.76 1.53; O 2.91 6.83 2.71; N 4.36 9.32 1.38; O 4.32 9.31 2.57; N 5.38 1.28 1.60; O 5.35 1.29 2.78; N -0.12 4.44 1.62; O -0.22 4.52 2.79; N 5.52 6.71 1.56; O 5.57 6.75 2.74; N 6.93 9.11 1.35; O 6.92 9.10 2.54; N 7.67 0.92 1.69; O 7.69 0.76 2.86; N 2.85 4.14 1.65; O 2.93 4.25 2.82; N 1.69 9.15 1.38; O 1.72 9.09 2.57; N 2.96 0.96 1.71; O 3.06 0.79 2.87; N 7.88 4.12 1.62; O 7.84 4.18 2.81; N 0.14 6.96 1.56; O 0.17 7.03 2.74; N 1.18 2.30 1.98; O 1.25 2.61 3.12; N 9.48 2.23 1.73; O 9.46 2.32 2.91"}}], "denser_layers": "The search stopped once further copies bound over 3.5 eV more weakly than a lone one on PET-MAD. Beyond 16 in the cell further copies are unbound against NO(g) in every method, so those rows are forced packings. A real layer may saturate well before that.", "lower_structures": ["In rev-vdW-DF2, with 18 in the cell, a start in which two copies came within bonding distance ended 0.97 eV a cell lower, so that layer is at best metastable."], "whether_the_methods_agree_on_further_copies": {"margin_eV": 0.05, "on_each_member's_sign": {"agree": 10, "disagree": 0}, "on_each_pair's_order": {"agree": 42, "disagree": 0, "too_close_to_tell": 3}}, "run_times": ["a search for a fragment's layers with the learned potential PET-MAD (116 atoms): 1,891 s on 16 vCPUs (AMD EPYC).", "anneals by molecular dynamics, and relaxations with a learned potential, and not DFT, 10 runs (82 to 116 atoms): 92 to 187 s each on one shared H100.", "relaxations with a learned potential, and not DFT, 10 runs (82 to 116 atoms): 1 to 4 s each on one shared H100.", "rev-vdW-DF2 relaxation of a slab in our DFT code, 38 runs (80 to 116 atoms): 54 to 1,098 s each on 16 vCPUs (AMD EPYC, Intel Xeon).", "rev-vdW-DF2 single point on a slab in our DFT code, with a search for lower electronic states, 12 runs (80 to 116 atoms): 36 to 1,390 s each on 16 vCPUs (AMD EPYC, Intel Xeon).", "r²SCAN+rVV10 single point on a slab in our DFT code, with a search for lower electronic states, 11 runs (80 to 116 atoms): 157 to 863 s each on 16 vCPUs (AMD EPYC, Intel Xeon).", "optB88-vdW single point on a slab in our DFT code, with a search for lower electronic states, 11 runs (80 to 116 atoms): 57 to 216 s each on 16 vCPUs (AMD EPYC, Intel Xeon).", "RPBE single point on a slab in our DFT code, with a search for lower electronic states, 11 runs (80 to 116 atoms): 44 to 199 s each on 16 vCPUs (AMD EPYC, Intel Xeon).", "rev-vdW-DF2 force constants of an adsorbate by finite differences in our DFT code, 10 runs (82 to 116 atoms): 213 to 967 s each on 16 vCPUs (AMD EPYC, Intel Xeon)."]}